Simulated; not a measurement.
{"formula": "MoSeS", "space_group": "P-3m1", "property": "lattice thermal conductivity", "of": {"temperature_K": 300}, "method": {"name": "the phonons' Boltzmann equation with three-phonon, four-phonon and isotope scattering, and wave-like tunnelling between branches, on forces from r²SCAN+rVV10", "program": "The DFT code, phono3py 4.13 and FourPhonon 1.3, with our own scripts for the force constants", "known_error": "In our test of r²SCAN+rVV10 near 300 K on 14 crystals of layers or chains, and none of molecules, it was typically a factor of 1.4 from the measured value, and mostly too high."}, "notes": ["Se and S are ordered here on sites with like surroundings, over which a real sample may mix them at random. The conductivity is the ordered model's. Scattering by disorder is left out, so the disordered alloy's may be several times lower, above all where it mixes unlike masses.", "The conductivity is a mean over directions, for the perfect lattice as it is at 0 K, whether or not that survives to this temperature.", "The force constants were fitted to the forces in 124 randomly displaced supercells, with Born charges found by perturbation theory with r²SCAN.", "Across weak bonds the value is the least sure: in three layered crystals, other random supercells moved it by 11 to 24%, and the ratio of the best direction to the worst by up to 37%.", "The strongest bonds set the cubic forces' share, which says little of a loosely held atom.", "The carriers' medians are weighted by the heat that each mode carries, and that of the free path needn't be the product of the other two. These medians follow whichever modes still carry the heat, so more scattering can raise them.", "The carriers' speed along a direction is only its part that way, and the figures that name no direction are of the mean.", "Branches are counted from the lowest at each wavevector.", "The phonons' mesh has 2,205 wavevectors, and a listed mode's share of the heat is that of all its equivalent wavevectors together. The modes nearest Γ also stand for the longer waves that the mesh misses, so their shares, and those of the lowest frequencies, depend on the mesh.", "The grains' walls are taken to scatter every phonon. The values by axis within one grain have the bulk crystal's tunnelling.", "Wavevectors q are in the reciprocal axes of the conventional cell."], "caution": "Some of these results are doubtful; see the notes after them.", "values": {"conductivity_W_per_m_K": 44, "conductivity_by_axis_W_per_m_K": {"a": 66, "b": 66, "c": 1.7}, "isotopically_pure_conductivity_W_per_m_K": 50, "conductivity_in_100_nm_grains_W_per_m_K": 19, "conductivity_by_axis_within_one_100_nm_grain_W_per_m_K": {"a": 28, "b": 28, "c": 0.66}, "frequency_below_which_heat_is_carried_in_100_nm_grains_cm-1": {"50%": 97, "90%": 156}, "percent_of_heat_by_the_lowest_three_branches_in_100_nm_grains": 50, "lattice_thermal_diffusivity_mm2_per_s": 24, "isochoric_heat_capacity_MJ_per_m3_K": 1.86, "heat_carriers": {"median_free_path_nm": 130, "median_speed_km_per_s": 3.2, "median_lifetime_ps": 31, "percent_of_heat_capacity_that_carries_half_the_heat": 4.3}, "heat_carriers_along_the_best_direction": {"median_speed_km_per_s": 2.9, "median_lifetime_ps": 30, "percent_of_heat_capacity_that_carries_half_the_heat": 2.6}, "heat_carriers_along_the_worst_direction": {"median_speed_km_per_s": 1.4, "median_lifetime_ps": 72, "percent_of_heat_capacity_that_carries_half_the_heat": 0.09}, "frequency_below_which_heat_is_carried_cm-1": {"50%": 85, "90%": 142}, "percent_of_heat_by_frequency_cm-1": {"0 to 40": 19, "40 to 60": 15, "60 to 80": 14, "80 to 100": 20, "100 to 120": 13, "120 to 140": 10, "140 to 160": 6, "160 to 180": 2, "over 180": 3}, "percent_of_heat_by_branch": {"1": 18, "2": 16, "3": 14, "4": 18, "5": 17, "6": 14, "7 to 18": 3}, "modes_that_carry_the_most_heat": [{"branch": 4, "at": "q = (1/21, 0, 0)", "equivalent_wavevectors": 6, "frequency_cm-1": 33, "speed_km_per_s": 5.8, "lifetime_ps": 170, "percent_of_heat": 2.9}, {"branch": 4, "at": "q = (0, 1/21, 1/5)", "equivalent_wavevectors": 6, "frequency_cm-1": 34, "speed_km_per_s": 5.7, "lifetime_ps": 120, "percent_of_heat": 1.8}, {"branch": 4, "at": "q = (1/21, 0, 1/5)", "equivalent_wavevectors": 6, "frequency_cm-1": 34, "speed_km_per_s": 5.7, "lifetime_ps": 120, "percent_of_heat": 1.8}, {"branch": 5, "at": "q = (1/21, 1/21, 1/5)", "equivalent_wavevectors": 12, "frequency_cm-1": 57, "speed_km_per_s": 5.5, "lifetime_ps": 66, "percent_of_heat": 1.4}, {"branch": 2, "at": "q = (1/21, 0, 0)", "equivalent_wavevectors": 6, "frequency_cm-1": 21, "speed_km_per_s": 3.6, "lifetime_ps": 200, "percent_of_heat": 1.3}, {"branch": 5, "at": "q = (1/21, 1/21, 2/5)", "equivalent_wavevectors": 12, "frequency_cm-1": 58, "speed_km_per_s": 5.4, "lifetime_ps": 56, "percent_of_heat": 1.0}, {"branch": 5, "at": "q = (1/21, 1/21, 0)", "equivalent_wavevectors": 6, "frequency_cm-1": 57, "speed_km_per_s": 5.5, "lifetime_ps": 71, "percent_of_heat": 0.8}, {"branch": 2, "at": "q = (0, 1/21, 1/5)", "equivalent_wavevectors": 6, "frequency_cm-1": 21, "speed_km_per_s": 3.5, "lifetime_ps": 140, "percent_of_heat": 0.8}], "heat_capacity_weighted_anharmonic_linewidth_percent_of_frequency": 0.26, "cubic_forces_at_classical_thermal_displacements_percent_of_harmonic": 11, "four_phonon_percent_of_heat_carrying_phonons_scattering": 2, "tunnelling_percent_of_conductivity": 0}, "structure": {"cell": {"a": 3.241, "c": 12.871}, "sites": [["Mo", "2c", 0, 0, 0.2375], ["Se", "2d", "1/3", "2/3", 0.3688], ["S", "2d", "1/3", "2/3", 0.1193]], "relaxed_in": "r²SCAN+rVV10", "starting_structure": "a calculated one from the Materials Project"}, "ground_state": {"method": "r²SCAN+rVV10", "program": "dft", "energy_above_hull_meV_per_atom": 16, "magnetic_order": "none"}, "notes_on_the_results": {"notes": ["The conductivity would be 3% higher without four-phonon scattering, and 23% lower in the relaxation-time approximation.", "Our own correction for the longest sound waves, which phono3py's mesh samples poorly, gives 4% of the conductivity.", "By the fitted force constants, the lowest optical mode at Γ is 21 cm⁻¹, moving the atoms mostly perpendicular to c, with 47% of its kinetic energy on Mo, 38% on Se and 15% on S; and the lowest mode of the waves that double the cell, at A, is 11 cm⁻¹, moving the atoms mostly perpendicular to c, with 47% of its kinetic energy on Mo, 38% on Se and 16% on S. Under 40 cm⁻¹ the fit can be off by tens of cm⁻¹, and can hide a weak instability.", "A separate calculation of its harmonic spectrum, by frozen waves, found no imaginary mode at its own wavevectors.", "The remaining notes are on the crystal's structure and ground state.", "At its size, the gap in r²SCAN+rVV10 is typically 20 to 40% too narrow, by our tests, and can be under half the real one."]}, "run_times": {"this_property": ["Drawing of randomly displaced supercells: 1 s on 4 vCPUs (AMD EPYC).", "r²SCAN+rVV10 single point, 69 runs: from 8 s (18 atoms, 20 k-points) to 77 s (30 atoms, 20 k-points) on 4 vCPUs, summing to 30 min.", "r²SCAN+rVV10 single point, 59 runs: from 6 s (24 atoms, 18 k-points) to 27 s (30 atoms, 12 k-points) on 16 vCPUs, summing to 11 min.", "r²SCAN DFPT permittivity and Born charges with their ground state (6 atoms, 225 k-points, further k-points of its own for the field's response): 40 s on 4 vCPUs (Intel Xeon).", "phono3py and FourPhonon, phonon Boltzmann transport with three-phonon scattering and randomly sampled four-phonon processes, after a fit of force constants to given forces (6 atoms, 2,205 three-phonon q-points): 3.7 min on 16 vCPUs (Intel Xeon).", "Together these used 6.0 vCPU-hours."]}}